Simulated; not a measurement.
{"formula": "CaPd3Al5", "space_group": "Cmcm", "property": "optical response and colour of a metal", "method": {"name": "r²SCAN", "program": "dft", "known_error": "In our tests on 21 metals, its reflectance near 633 nm missed the measured one by 4 percentage points in the median, but by 19 to 28 in copper, TiN and AuAl₂, and in an earlier test by 38 in VN."}, "notes": ["The spectrum is that of independent particles, without local fields or spin–orbit coupling. The free electrons' damping isn't calculated, but taken as 0.1 eV. The transitions between bands are smeared by 0.1 eV, and their lifetimes, which would smooth peaks and dips, are left out.", "A reflectance is a flat surface's at normal incidence, and the colour is that of its mirror reflection in daylight. They and ε are means over polarisations. The film is free-standing and has that mean ε, and the sunlight is AM1.5G. The sphere is far smaller than the wavelength, and a value for a range is a mean over photon energy. The dip is the lowest clear local minimum from 390 to 750 nm, and its place is only rough.", "The lowest plasmon is taken as the first energy at which ε₁ rises through zero with an ε₂ under 2, or under 5 if that zero is sharp. The strongest peak of energy loss can lie far higher. Over 8 eV ε₁ often grazes zero, so the plasmon can be many eV wide, and another zero could have counted. Its energy hasn't been tested against measurement."], "values": {"unscreened_plasma_energy_of_free_electrons_eV": 4.51, "least_unscreened_plasma_energy_over_polarisations_eV": 3.07, "polarisation_of_plasmon_and_onset": "along a", "lowest_plasmon_eV": 14.81, "interband_onset_eV": null, "reflectance_percent": {"450 nm": 39, "550 nm": 59, "633 nm": 70, "650 nm": 71}, "permittivity_at_633_nm": {"ε1": -11, "ε2": 11}, "dip_in_reflectance": {"wavelength_nm": 460, "reflectance_percent": 39}, "interband_ε2": {"0.5 eV": 82, "0.75 eV": 56, "1 eV": 38, "1.25 eV": 30, "1.5 eV": 22, "2 eV": 11, "3 eV": 10, "5 eV": 5.3}, "plasmonic_quality_−ε1/ε2_at_633_nm": 0.98, "colour_CIELAB": {"L*": 82, "a*": 3, "b*": 20, "C*": 20}, "sunlight_absorbed_by_an_opaque_piece_percent": 33, "daylight_through_a_10_nm_film_percent": 41, "width_of_hyperbolic_range_eV": 0.0, "absorption_of_a_small_sphere_in_water_um2_per_um3": {"400 to 700 nm": 26, "700 to 1350 nm": 3.7}, "mean_interband_ε2_from_800_to_2500_nm": 42}, "structure": {"cell": {"a": 4.071, "b": 12.836, "c": 12.62}, "sites": [["Ca", "4c", 0, 0.154, 0.25], ["Pd", "4c", 0, 0.8645, 0.25], ["Pd", "8f", 0, 0.3932, 0.5455], ["Al", "4a", 0, 0, 0], ["Al", "8f", 0, 0.2021, 0.5587], ["Al", "8f", 0, 0.4333, 0.148]], "relaxed_in": "r²SCAN", "starting_structure": "a calculated one from the Alexandria database"}, "ground_state": {"method": "r²SCAN", "program": "dft", "energy_above_hull_meV_per_atom": 95, "magnetic_order": "none"}, "notes_on_the_results": {"notes": ["The free electrons' plasma energy is 4.51 eV (5.6 along a, 3.1 along b and 4.6 along c). The plasmon is given for light polarised along a, where the crystal conducts best. That polarisation's ε₁ first rises through zero at 2.60 eV, but with an ε₂ of 5.5 that is too damped to count as a plasmon. The lowest zero that is sharp, or has little loss, is the plasmon at 14.81 eV.", "Up to 8 eV, the mean ε₂ of the transitions between bands has a local peak of 11 at 3.2 eV. For light polarised along a, the ε₂ of the transitions between bands is already over 1 at 0.3 eV, the lowest energy that is looked at, so no onset is given. A clear window, in which it stays under 1 just above the plasmon, is looked for only where the plasmon lies under 5 eV.", "Between 0.5 and 5 eV, a small sphere of it in water absorbs with its most prominent peak at 2.49 eV, where its cross-section for each volume is 37 μm² per μm³ and ε is −2.1 + 5.6i for the polarisation that absorbs most. By 5 eV that cross-section has risen further, to 99. The sphere's plasmon needs ε₁ near −3.5 and a small ε₂.", "From 2.61 eV to 3.29 eV, ε₁ is negative for one polarisation and positive for another, and that is the widest of several such stretches. But to count as hyperbolic it has to be larger in size than ε₂ in both, and no such range is 0.05 eV wide. Within that stretch it comes nearest at 2.70 eV, where ε is 1.8 + 6.3i along a, −2.3 + 8.4i along b and −0.41 + 8.8i along c."]}, "run_times": {"this_property": ["r²SCAN single point with independent-particle optics (18 atoms, 192 k-points, 218 bands, k·p interpolation between the k-points): 53 s on 16 vCPUs (AMD EPYC)."]}}